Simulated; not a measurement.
{"formula": "ThRuSi3", "space_group": "I4mm", "property": "Mössbauer parameters", "of": {"nucleus": "99Ru"}, "method": {"name": "r²SCAN", "program": "dft", "known_error": "In our tests its isomer shifts missed 11 measured ones by 0.06 mm/s on average, of a range of 1.9."}, "notes": ["The parameters are for atoms at rest. Velocities are for the γ ray of 89.4 keV. The coupling is eQVzz, for the excited level's tabulated quadrupole moment Q of +231 mb (Stone, IAEA, INDC(NDS)-0833, 2021).", "The isomer shift is against Ru metal, from the density at the nucleus by a straight line that is fitted to the measured shifts of 11 sites. Four of those are complex ions, which we calculated in salts of our own choice. We haven't compared this nucleus's calculated couplings with measured ones.", "Spin–orbit coupling is left out, which can move the gradients at and beside Th. In our tests it moved some heavy elements' by next to nothing, and Bi's in Bi₂Se₃ by over half."], "values": {"sites": {"Ru": {"isomer_shift_mm_per_s": -0.16, "quadrupole_coupling_mm_per_s": -0.42, "Vzz_1e21_V_per_m2": -5.36, "asymmetry": 0, "Vzz_axis": "along c (towards a neighbouring Si)"}}}, "structure": {"cell": {"a": 4.228, "c": 9.903}, "sites": [["Th", "2a", 0, 0, 0], ["Ru", "2a", 0, 0, 0.3394], ["Si", "2a", 0, 0, 0.5766], ["Si", "4b", 0, 0.5, 0.232]], "relaxed_in": "r²SCAN", "starting_structure": "a calculated one from the Materials Project"}, "ground_state": {"method": "r²SCAN", "program": "dft", "energy_above_hull_meV_per_atom": 0, "magnetic_order": "none"}, "notes_on_the_results": {"notes": ["By Löwdin's projections, Ru's d orbitals hold 7.58 electrons, and dxy + dx²−y² − (dxz + dyz)/2 − dz² is −0.03, with z along the axis of Vzz. These counts move charge from anions to cations, so they compare only between sites with like neighbours, and to about 0.03 electron. A positive imbalance makes Vzz more positive, but uneven p orbitals, which aren't counted, often outweigh it."]}, "run_times": {"this_property": ["r²SCAN single point with electric field gradients, 2 runs (5 atoms): 14 s (2,025 k-points) and 26 s (4,500 k-points) on 4 vCPUs (AMD EPYC).", "r²SCAN single point (5 atoms, 972 k-points): 8 s on 4 vCPUs (AMD EPYC).", "Together these used 3.2 vCPU-minutes."]}}